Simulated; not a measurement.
{"formula": "Fe2VO3(PO4)", "space_group": "Cm", "property": "band gap", "method": {"name": "HSE06, without phonons or spin–orbit coupling", "program": "dft", "known_error": "In our tests on 44 magnetic insulators of 3d metals, HSE06 missed the measured gap, mostly an edge of absorption, by 0.7 eV on average, and was usually too wide."}, "notes": ["The least direct gap is taken within one spin.", "Coordinates of k are in the reciprocal axes of the conventional cell.", "The remaining notes are on the crystal's structure and ground state.", "r²SCAN+U can choose the wrong magnetic order, or give one to a crystal that really has none."], "caution": "The crystal's structure or ground state is in some doubt; see the notes after the results.", "values": {"band_gap_eV": 1.66, "gap_type": "between opposite spins", "valence_top_at": "zone-boundary point k = (0, 1, 0.5)", "conduction_bottom_at": "zone-boundary point k = (0, 0, 0.5)", "least_direct_gap_eV": 1.9, "least_direct_gap_at": "zone-boundary point k = (0, 1, 0.5)", "sizes_of_the_largest_moments_within_atomic_spheres_μB": {"Fe": 3.45, "V": 0.11}}, "structure": {"cell": {"a": 6.428, "b": 8.59, "c": 4.72, "beta": 101.43}, "sites": [["Fe", "4b", 0, 0.1916, 0], ["V", "2a", 0.2621, 0, 0.5944], ["P", "2a", 0.7341, 0, 0.4053], ["O", "2a", 0.1279, 0, 0.2471], ["O", "2a", 0.5303, 0, 0.533], ["O", "2a", 0.9165, 0, 0.6741], ["O", "4b", 0.2376, 0.3528, 0.2214], ["O", "4b", 0.2599, 0.1681, 0.7879]], "relaxed_in": "r²SCAN+U (U = 2.5 eV on Fe and 1 eV on V)", "starting_structure": "a calculated one from the Open Quantum Materials Database"}, "ground_state": {"method": "r²SCAN+U", "program": "dft", "energy_above_hull_meV_per_atom": 20, "band_gap_eV": 1.03, "magnetic_order": "ferromagnetic", "kind_of_order_is_decided_in_this_method": false}, "notes_on_the_results": {"notes": ["The valence top is in the minority spin, and the conduction bottom in the other.", "The remaining notes are on the crystal's structure and ground state.", "The magnetic order is undecided, since the lowest states are too close to rank with confidence."]}, "run_times": {"this_property": ["HSE06 single point with band energies (11 atoms, 75 k-points, bands at 6 k-points, spin-polarised): 70 s on 16 vCPUs (AMD EPYC)."]}}